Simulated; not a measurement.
{"series": "Cl in place of Al at the grain boundaries of IrAl (CsCl type)", "what_changes": "the boundary", "about": "These values are gathered from the members' own records, and the series may have further members that aren't given here. A pair of members is compared in the methods that have both. The methods disagree on it if two put it in opposite orders, each by more than any stated margin, and it's otherwise too close to tell if one is within that margin. Signs are counted likewise. A percentage is null where the mean size is within the margin. Agreement between methods doesn't show that they're right.", "quantities": [{"quantity": "segregation energy, in eV: the guest's lowest form at the boundary less its lowest in the bulk, so negative where it's bound", "methods_and_checks": ["r²SCAN relaxations, from a learned potential's search, with the other methods as single points on those structures, scaled to their own lattices. They're at 0 K, with one guest in a small periodic cell. A guest is kept to its named sort of site, in the bulk too, though it may prefer another. In our tests on 6 cases in conducting compounds, twice the area moved the lowest segregation energy by 0.03 eV on average (3% of the mean size, and at most 0.05 eV), and the change in the work of separation by 0.02 eV on average (2% of the mean size, and at most 0.03 eV). Harder searches on other potentials found a form over 0.05 eV lower, in the bulk or at the boundary, in 1 of 20 random cases, and on the faces in 1 of 20. The wider cells were of NiAl, RuAl and TiN, the searches were in those, ZrN and TaN, and neither had a silicide or an antisite. The perfect crystal's energy, from which a segregation energy counts, is corrected to a cell of 432 sites, by r²SCAN's change there, in every method. Too few measurements could be compared to pass or fail our segregation energies in conducting compounds. Against the only one, a loosely measured free energy in NiAl, r²SCAN bound the guest too strongly, by 438% of the measured size."], "members": [{"member": "Σ3 (112)[1-10] symmetric tilt boundary", "r²SCAN": -1.12, "PBEsol": -0.77, "RPBE": -0.77}, {"member": "Σ5 (310)[001] symmetric tilt boundary", "r²SCAN": -2.59, "PBEsol": -2.04, "RPBE": -2.02}, {"member": "Σ3 (111)[1-10] symmetric tilt boundary", "r²SCAN": -1.91, "PBEsol": -1.39, "RPBE": -1.44}], "agreement": {"margin": 0.05, "all methods": {"on_each_member's_sign": {"agree": 3, "disagree": 0}, "on_each_pair's_order": {"agree": 3, "disagree": 0}}, "PBEsol against r²SCAN": {"on_each_member's_sign": {"agree": 3, "disagree": 0}, "on_each_pair's_order": {"agree": 3, "disagree": 0}, "mean_difference": 0.473, "mean_absolute_difference_as_percent_of_the_mean_size": 25.3, "mean_absolute_difference_in_changes_between_members_as_percent_of_their_mean_size": 13.6}, "RPBE against r²SCAN": {"on_each_member's_sign": {"agree": 3, "disagree": 0}, "on_each_pair's_order": {"agree": 3, "disagree": 0}, "mean_difference": 0.463, "mean_absolute_difference_as_percent_of_the_mean_size": 24.7, "mean_absolute_difference_in_changes_between_members_as_percent_of_their_mean_size": 15.0}}}, {"quantity": "change in the ideal work of separation, in eV for each guest, when the boundary is parted into two free faces, with the guest in its lowest form on or just under either face", "methods_and_checks": ["r²SCAN relaxations, from a learned potential's search, with the other methods as single points on those structures, scaled to their own lattices. They're at 0 K, with one guest in a small periodic cell. A guest is kept to its named sort of site, in the bulk too, though it may prefer another. In our tests on 6 cases in conducting compounds, twice the area moved the lowest segregation energy by 0.03 eV on average (3% of the mean size, and at most 0.05 eV), and the change in the work of separation by 0.02 eV on average (2% of the mean size, and at most 0.03 eV). Harder searches on other potentials found a form over 0.05 eV lower, in the bulk or at the boundary, in 1 of 20 random cases, and on the faces in 1 of 20. The wider cells were of NiAl, RuAl and TiN, the searches were in those, ZrN and TaN, and neither had a silicide or an antisite. Too few measurements could be compared to pass or fail our changes to cohesion in conducting compounds. r²SCAN had the right sign for 0 of 2 guests that mechanical tests find to strengthen NiAl's boundaries, or for 2 of 2 with the guest left where the cut finds it. No other compound was checked."], "members": [{"member": "Σ3 (112)[1-10] symmetric tilt boundary", "r²SCAN": -4.22, "PBEsol": -3.65, "RPBE": -4.09}, {"member": "Σ5 (310)[001] symmetric tilt boundary", "r²SCAN": -2.94, "PBEsol": -2.64, "RPBE": -3.13}, {"member": "Σ3 (111)[1-10] symmetric tilt boundary", "note": "So its faces are metastable, and the value of a guest that disturbs them is unsure by up to about 0.3 eV.", "r²SCAN": -3.64, "PBEsol": -3.3, "RPBE": -3.18}], "agreement": {"margin": 0.05, "all methods": {"on_each_member's_sign": {"agree": 3, "disagree": 0}, "on_each_pair's_order": {"agree": 2, "disagree": 0, "too_close_to_tell": 1}}, "PBEsol against r²SCAN": {"on_each_member's_sign": {"agree": 3, "disagree": 0}, "on_each_pair's_order": {"agree": 3, "disagree": 0}, "mean_difference": 0.403, "mean_absolute_difference_as_percent_of_the_mean_size": 11.2, "mean_absolute_difference_in_changes_between_members_as_percent_of_their_mean_size": 21.1}, "RPBE against r²SCAN": {"on_each_member's_sign": {"agree": 3, "disagree": 0}, "on_each_pair's_order": {"agree": 2, "disagree": 0, "too_close_to_tell": 1}, "mean_difference": 0.133, "mean_absolute_difference_as_percent_of_the_mean_size": 7.2, "mean_absolute_difference_in_changes_between_members_as_percent_of_their_mean_size": 50.8}}}]}